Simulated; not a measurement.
{"formula": "NaLiMoCl6", "space_group": "P-31c", "property": "magnetic ground state among collinear orders", "method": {"name": "r²SCAN+U (U = 2.7 eV on Mo)", "program": "dft", "known_error": "On oxides and halides with a U in our tests, it told rightly whether a magnet has a net moment or is an antiferromagnet in 158 of 184, missed measured ordered moments by 0.3 μB on average, and gave an order to 10 of 11 that really have none. Its competing phases and elements may have used any of our builds. Put on one zero, their energies agreed within 0.13 meV per atom in nine of ten, but about one magnetic run in fifty ended in another state."}, "notes": ["The moments are spins alone, and a site's is that within a sphere whose radius is about 0.4 of its atom's shortest bond. That holds only a third to three quarters of a 4d or 5d ion's spin.", "The gap in r²SCAN+U may be too narrow, but a U on Mo or W can also open a gap in a crystal that is really a metal."], "caution": "Some of these results are doubtful; see the notes after them.", "values": {"magnetic_order": "ferromagnetic", "kind_of_order_is_decided_in_this_method": false, "net_moment_μB_per_formula_unit": 2.0, "magnetisation_T": 0.11, "site_moments_μB": {"Mo": 1.47}, "list_of_orders": [{"order": "parallel spins", "energy_meV_per_magnetic_atom": 0}, {"order": "spins opposed in 2/3 of the Mo–Mo pairs at 6.39 Å and 1/3 at 7.06 Å", "energy_meV_per_magnetic_atom": 0.8}, {"order": "spins opposed in none of the Mo–Mo pairs at 6.39 Å and half at 7.06 Å", "energy_meV_per_magnetic_atom": 0.9}, {"order": "spins opposed in 2/3 of the Mo–Mo pairs at 6.39 Å and half at 7.06 Å", "energy_meV_per_magnetic_atom": 1.1}]}, "structure": {"cell": {"a": 6.388, "c": 12.048}, "sites": [["Na", "2b", 0, 0, 0], ["Li", "2c", "1/3", "2/3", 0.25], ["Mo", "2d", "2/3", "1/3", 0.25], ["Cl", "12i", 0.0182, 0.3661, 0.6356]], "relaxed_in": "r²SCAN+U (U = 2.7 eV on Mo)", "starting_structure": "a calculated one from the Alexandria database"}, "ground_state": {"method": "r²SCAN+U", "program": "dft", "energy_above_hull_meV_per_atom": 9}, "notes_on_the_results": {"notes": ["By their coarse meshes of k-points, the list's energies can be several meV off.", "The magnetic order is undecided, since the lowest states are too close to rank with confidence. One of them has opposed spins and no net moment, and the values are for another.", "This is the lowest state found from seven collinear starts. The list's distances and energies, per Mo, are from rougher runs with fewer k-points, on the structure relaxed from parallel spins. With the full k-points, and relaxed only where that promised a gain, the best other state lies 0.8 meV per Mo higher. The gap depends on the order: in r²SCAN+U and on the same k-points, another state, with opposed spins and no net moment, has a gap that is 0.27 eV wider. The list leaves out further states, from +1.3 up.", "The electrons with a U may settle in several states, and this is the lowest that a search found in this cell."]}}